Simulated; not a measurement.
{"formula": "SrAuIn2Ge", "space_group": "I4mm", "property": "electron–phonon coupling and superconductivity", "method": {"name": "Harmonic phonons and their coupling to the electrons by linear response in r²SCAN, without spin–orbit coupling, and then the isotropic Eliashberg equations, with an assumed μ* of 0.13, the conventional value (arXiv:cond-mat/9604124), which we take at the phonons' root mean square energy", "program": "dft", "known_error": "In our tests on 39 superconductors it gave 0.3 to 5.5 times the measured transition temperature, and typically 1.3 times, on 20 its λ was typically 1.5 times the value inferred from experiment, and a few metals that hardly superconduct, or don't, got transitions of up to 12 K."}, "notes": ["The mesh of phonons stands for a supercell 11 Å wide. The electrons' smearing of 0.4 eV, with which the phonons were calculated, can hide a weak charge-density wave. For the sums over the Fermi surface, the phonons and their coupling were interpolated onto a much denser mesh.", "Spin–orbit coupling is left out, which may matter with Au.", "A transition temperature of zero means that none was found down to 0.1 K."], "caution": "Some of these results are doubtful; see the notes after them.", "values": {"electron_phonon_coupling_lambda": 0.32, "lambda_by_the_element_that_moves": {"Sr": 0.05, "Au": 0.09, "In": 0.12, "Ge": 0.06}, "three_lowest_branches_share_of_lambda_percent": 34, "most_strongly_coupled_share_of_the_zone_that_gives_half_of_lambda_percent": 32, "superconducting_temperature_K": 0.0, "superconducting_temperature_at_other_mu_star_K": {"0.10": 0, "0.16": 0}, "superconducting_temperature_anisotropic_K": 0.0, "sommerfeld_coefficient_with_phonon_enhancement_mJ_per_K2_per_mol_of_formula_units": 3.3, "states_of_both_spins_at_fermi_level_per_eV_per_atom": 0.21, "plasma_energy_eV": 4.4, "root_mean_square_fermi_speed_1e6_m_per_s": 0.93, "coupling_weighted_logarithmic_mean_phonon_energy_meV": 9.1, "coupling_weighted_root_mean_square_phonon_energy_meV": 12, "lambda_times_mean_square_phonon_energy_meV2": 44, "phonon_energy_below_which_half_of_lambda_lies_meV": 9.5, "highest_phonon_energy_meV": 25}, "structure": {"cell": {"a": 4.555, "c": 11.886}, "sites": [["Sr", "2a", 0, 0, 0], ["Au", "2a", 0, 0, 0.3876], ["In", "4b", 0, 0.5, 0.2503], ["Ge", "2a", 0, 0, 0.5999]], "relaxed_in": "r²SCAN", "starting_structure": "a guess, made by putting other elements into another crystal's structure, and relaxing or resizing it with learned potentials"}, "ground_state": {"method": "r²SCAN", "program": "dft", "energy_above_hull_meV_per_atom": 0, "magnetic_order": "none"}, "notes_on_the_results": {"notes": ["With an eighth of the points on the mesh for the Fermi surface, λ comes out 1% lower. The full mesh's density of states is within 3% of the converged one. The phonons' own mesh wasn't refined. The phonons were calculated directly at none of the wavevectors that would double the primitive cell, so an instability there could be missed."]}, "run_times": {"this_property": ["r²SCAN single point, 2 runs (5 atoms): 5 s (75 k-points) and 25 s (864 k-points) on 4 vCPUs (Intel Xeon).", "r²SCAN relaxation (5 atoms, 288 k-points, 5 steps): 18 s on 4 vCPUs (Intel Xeon).", "r²SCAN relaxation (5 atoms, 864 k-points, 5 steps): 19 s on 16 vCPUs (Intel Xeon).", "r²SCAN DFPT electron–phonon coupling with its ground state, Boltzmann resistivity and Eliashberg equations (5 atoms, 243 k-points, 9-point q-mesh, 4,608-point fine k- and q-mesh): 28 min on 16 vCPUs (Intel Xeon).", "Together these used 7.6 vCPU-hours."]}}